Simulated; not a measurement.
{"formula": "PrFe2", "space_group": "Fd-3m", "property": "magnetic ground state among collinear orders", "method": {"name": "r²SCAN", "program": "our DFT code", "known_error": "On metals of V to Ni other than oxides and halides in our tests, it told rightly whether a magnet has a net moment or is an antiferromagnet in 82 of 96, made strong magnets' net moments 14% too large on average, and gave moments to 13 of 22 that have no magnetic order. Its competing phases and elements may have used one too. Put on one zero, their energies agreed within 0.13 meV per atom in nine of ten, but about one magnetic run in fifty ended in another state."}, "notes": ["The moments are spins alone, and a site's is that within a sphere whose radius is about 0.4 of its atom's shortest bond.", "Moments that are too large can reverse the polarisation's sign, as they do in iron.", "A real form can lie above another if it is made at high pressure or temperature. DFT can also misrank two forms, as r²SCAN puts rutile above anatase, and hcp Co above bcc.", "Pr is calculated as trivalent, with its 4f electrons held in the core, so their moment and levels are left out. Its PAW file is pslibrary's, regenerated with an added f projector that was set by agreement with VASP.", "r²SCAN puts the magnetic metals Cr, Fe and Co too low in energy beside many of their compounds, so one that has been made can seem unstable, most of all where that element is among its competing phases.", "In our tests r²SCAN made most magnetic metals' net moments too large, a few by over half. A weak moment can be several times too large, and even a large one may not be real."], "caution": "Some of these results are doubtful; see the notes after them.", "structure": {"origin_choice": 2, "cell": {"a": 7.542}, "sites": [["Pr", "8a", 0.125, 0.125, 0.125], ["Fe", "16d", 0.5, 0.5, 0.5]], "relaxed_in": "r²SCAN", "starting_structure": "a calculated one from the Materials Project"}, "values": {"magnetic_order_without_4f_moments": "ferromagnetic", "kind_of_order_is_decided_in_this_method": true, "net_moment_without_4f_moments_μB_per_formula_unit": 4.07, "magnetisation_without_4f_moments_T": 0.88, "site_moments_without_4f_moments_μB": {"Pr": -0.48, "Fe": 2.67}, "spin_polarisation_at_fermi_level_percent_without_4f_moments": -70, "list_of_orders": [{"order": "parallel spins", "energy_meV_per_magnetic_atom": 0}, {"order": "spins opposed in 1/4 of the Fe–Fe pairs at 2.67 Å and half at 4.62 Å", "energy_meV_per_magnetic_atom": 96}, {"order": "spins opposed in 1/3 of the Fe–Fe pairs at 2.67 Å and 2/3 at 4.62 Å", "energy_meV_per_magnetic_atom": 143}, {"order": "spins opposed in 2/3 of the Fe–Fe pairs at 2.67 Å and 1/3 at 4.62 Å", "energy_meV_per_magnetic_atom": 271}]}, "ground_state": {"method": "r²SCAN", "program": "our DFT code", "energy_above_hull_meV_per_atom": 221}, "notes_on_the_results": {"notes": ["By their coarse meshes of k-points, the list's energies can be several meV off.", "The polarisation is averaged over about 0.1 eV, and is negative since it favours the minority spin.", "Another structure of this formula, one built by analogy with a form of TbFe₂, in space group P6_3/mmc, lies 30 meV per atom below the crystal.", "The opposed moments on Pr are too small to count in the order's name, and over 0.5 μB they would make it ferrimagnetic.", "This is the lowest state found from seven collinear starts. The list's distances and energies, per Fe, are from rougher runs with fewer k-points, on the structure relaxed from parallel spins. With the two compared states relaxed and with the full k-points, the best other state lies 45 meV per Fe higher. The list leaves out further states, from +299 up.", "The best other state, which lay at +96 meV per Fe in the rougher runs, has relaxed into a structure that differs from the ground state's by a strain of up to 2.8% and shifts of up to 0.17 Å. A start with parallel spins that is relaxed from there reaches no clearly lower form."]}}